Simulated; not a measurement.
{"formula": "BaSr2Ga2", "space_group": "Cmc2_1", "property": "plasma frequency and Fermi velocity", "method": {"name": "r²SCAN+rVV10", "program": "The DFT code and BoltzTraP2 26.3.1", "known_error": "In our tests on 28 metals, its plasma frequencies missed the measured ones by 13% in the median and were mostly too high, most of all in the magnets Fe and FeSn, at 1.7 and 2.6 times the measured."}, "notes": ["BoltzTraP2 interpolated the bands from 384 irreducible k-points. The sums over the Fermi surface are at 300 K, without spin–orbit coupling. The plasma frequency is Drude's, unscreened. All electrons are taken to have one mean free path λ, which isn't calculated. Correlations that make electrons heavier are left out.", "These are the figures of the magnetic order that is given, and can change much with that order."], "values": {"plasma_frequency_eV": 0.94, "rms_fermi_velocity_1e5_m_per_s": 1.58, "resistivity_times_mean_free_path_1e-16_ohm_m2": 94.3, "lowest_plasma_frequency_eV": 0.51, "highest_plasma_frequency_eV": 1.1, "resistivity_times_mean_free_path_along_best_axis_1e-16_ohm_m2": 71.0, "resistivity_times_mean_free_path_along_worst_axis_1e-16_ohm_m2": 268}, "structure": {"cell": {"a": 4.431, "b": 25.119, "c": 6.802}, "sites": [["Ba", "4a", 0, 0.104, 0], ["Sr", "4a", 0, 0.2704, 0.2258], ["Sr", "4a", 0, 0.4425, 1.0017], ["Ga", "4a", 0, 0.1539, 0.4787], ["Ga", "4a", 0, 0.327, 0.7734]], "relaxed_in": "r²SCAN+rVV10", "starting_structure": "a calculated one from the Alexandria database"}, "ground_state": {"method": "r²SCAN+rVV10", "program": "dft", "energy_above_hull_meV_per_atom": null, "magnetic_order": "antiferromagnetic", "kind_of_order_is_decided_in_this_method": false}, "notes_on_the_results": {"notes": ["The plasma frequency is 1.10 eV along c, 1.09 along a and 0.51 along b, with a root mean square of 0.94. On their own k-mesh, these sums have 0.52 states per eV and atom at the Fermi level.", "The resistivity times λ is 71.0 × 10⁻¹⁶ Ω m² along c, 71.5 along a and 268 along b, with a harmonic mean of 94.3.", "The remaining notes are on the crystal's structure and ground state.", "The magnetic order is undecided, since the lowest states are too close to rank with confidence. The spin density's absolute value adds up to 1.29 μB per formula unit, and the moments within atomic spheres, without their signs, to 0.17. Before it's relaxed, this state lies 9.2 meV per atom below the one without spin. Another pattern of the spins is too close in energy to rank, so the pattern is in doubt, and with it the bands near the Fermi level. DFT often gives a metal weak moments that the real one lacks, so this one's may not be real.", "The lowest ferrimagnetic state lies 0.9 meV per atom above this one, with the full k-points and before either is relaxed.", "The energy above the hull has no value, since the competing phases weren't searched for spins that no one atom holds, which could lower them too. The crystal's state without spin lies at least 50 meV per atom above the hull, by our list of measured and predicted phases in the same method, and perhaps much more."]}, "run_times": {"this_property": ["r²SCAN+rVV10 single point with band energies, 7 runs (20 atoms, 144 k-points, spin-polarised): from 2.6 min (bands at 35 k-points) to 15 min (bands at 320 k-points) on 16 vCPUs (Intel Xeon), summing to 63 min.", "BoltzTraP2, band interpolation and Boltzmann transport, 4 runs (20 atoms, 28 bands): from 4 s (156 irreducible k-points) to 8 s (384 irreducible k-points) on 4 vCPUs, summing to 23 s.", "Together these used 17 vCPU-hours."]}}